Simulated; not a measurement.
{"formula": "InGa7As8", "space_group": "F-43m", "property": "point defect", "of": {"defect": "As vacancy", "site": ["As", "16e", 0.1298, 0.1298, 0.1298]}, "method": {"name": "r²SCAN supercell at one k-point, searched from several starting structures in PBEsol, corrected for its size, and set against HSE06's band edges", "program": "VASP 6.6.1, with our DFT code for the band edges and the permittivity, and pydefect 0.10.1 for the correction", "known_error": "Seven anion vacancies' levels were 0.6 eV from measured ones on average; formation energies were 0.5 eV off for Schottky and Frenkel pairs, nearly all in halides, and a like calculation of neutral oxygen vacancies was 0.8 eV off."}, "notes": ["Charges from +3 to +1 were calculated, in a supercell of 64 atoms whose images lie 11.4 Å apart. There, at one mean-value k-point, away from Γ, VASP relaxed seven defect structures with PBEsol, and then, with r²SCAN, the best at each charge that the defect held. A relaxation stops, often at its first step in the second functional, once it is predicted to gain under 4 meV more in the first or 8 meV in the second, and that gain is counted. One that runs out of steps may have up to 50 meV left. The size correction (after Kumagai and Oba) uses a static permittivity of 14.1. Of two sites it is on the one that is lowest at a charge of +3, by 0.87 eV in PBEsol. Its other charges were started only there, and on another site its levels may differ."], "caution": "Some of these results are doubtful; see the notes after them.", "values": {"host_band_gap_eV": 1.05, "stable_charges": [1, 0], "further_charges_may_be_stable": true, "transition_levels": [{"charges": "+1/0", "above_valence_band_eV": null, "below_conduction_band_eV": null}], "formation_energy_with_fermi_level_at_valence_band_top_eV": {"+1": 1.37, "0": null}, "formation_energy_with_fermi_level_in_mid_gap_eV": 1.9, "growth_for_these_energies": {"favours_the_defect": "most", "chemical_potentials_from_elements_at_0_K_eV": {"As": -0.78}, "in_equilibrium_with": ["the phases into which the crystal would decompose, in its place", "elemental In", "solid GaAs from the Materials Project"]}, "opposite_growth": {"chemical_potentials_from_elements_at_0_K_eV": {"As": 0.0}, "in_equilibrium_with": ["the phases into which the crystal would decompose, in its place", "elemental As"], "adds_to_formation_energy_eV": 0.78}}, "structure": {"cell": {"a": 11.448}, "sites": [["In", "4a", 0, 0, 0], ["Ga", "4b", 0.5, 0.5, 0.5], ["Ga", "24g", 0.0001, 0.25, 0.25], ["As", "16e", 0.1298, 0.1298, 0.1298], ["As", "16e", 0.625, 0.625, 0.625]], "relaxed_in": "r²SCAN", "starting_structure": "an ordered model of a disordered alloy, made by putting other elements into a structure from the Materials Project or the Crystallography Open Database and relaxing it with the learned potential PET-OMat"}, "ground_state": {"method": "r²SCAN", "program": "our DFT code", "energy_above_hull_meV_per_atom": 14, "magnetic_order": "none"}, "notes_on_the_results": {"notes": ["Aligned by the mean electrostatic potential, HSE06's valence-band top lies 0.16 eV below r²SCAN's, and its conduction-band bottom 0.23 eV above r²SCAN's, whose gap is 0.66 eV with the supercell's settings. Unless it is said below, a deep level stays put while those edges move, so its depth changes by that edge's shift.", "The level (+1/0) isn't settled: at a charge of 0, not every starting structure settled in the search for a distortion that traps its electron. It isn't known whether the defect can turn negative.", "At a charge of +1, its 3 nearest Ga (at first 2.45 Å away) move by up to 0.5 Å outwards, and its nearest In (at first 2.57 Å away) moves about 0.8 Å inwards.", "These energies put the crystal 14 meV per atom above its competing phases of other formulas, which is within the functional's error, so it is taken as level with them, which narrows the chemical potentials' range or fixes them.", "These further numbers aren't settled. With a calculated band mass of 0.069 free-electron masses, a hydrogen-like model would bind the electron at a charge of 0 by under 0.01 eV.", "A separate search, for the crystal's doping limits, found this defect lower, with a formation energy at the valence-band top of 2.57 eV at a charge of −1, 3.68 eV at −2 and 4.96 eV at −3, though perhaps on another site. So a stable charge or a level may be missing or wrong here.", "These numbers aren't settled, and are only for information. With the Fermi level at the valence-band top, the formation energy came out at 2.42 eV or less at a charge of 0. A bound isn't a run's energy, but that of the next charge with a weakly bound carrier added.", "The remaining notes are on the crystal's structure and ground state.", "At its size, the gap in r²SCAN is typically 20 to 40% too narrow, by our tests, and can be under half the real one."]}, "run_times": {"this_property": ["Our DFT code, r²SCAN single point (16 atoms, 3×3×3 k-mesh): 6 s on 4 vCPUs (AMD EPYC).", "Our DFT code, HSE06 single point (16 atoms, 4×4×4 k-mesh): 68 s on 16 vCPUs (AMD EPYC).", "Our DFT code, r²SCAN single point with band energies (16 atoms, 4×4×4 k-mesh, bands at 4 k-points): 10 s on 4 vCPUs (AMD EPYC).", "Our DFT code, r²SCAN DFPT Γ-point phonons, permittivity and Born charges with their ground state (16 atoms, 5×5×5 k-mesh, 5×5×5 k-mesh for the density and further k-points of its own for the field's response): 1.9 min on 16 vCPUs (AMD EPYC).", "pydefect, finite-size charge corrections, 8 runs: 2 to 4 s each on 4 vCPUs (AMD EPYC), summing to 22 s.", "Its runs, timed or not, include those on the perfect crystal, and any on an element, but not those behind its hull of competing phases."]}}